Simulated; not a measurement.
{"formula": "Sc6NiIn2", "space_group": "P-62m", "property": "optical response and colour of a metal", "method": {"name": "r²SCAN", "program": "dft", "known_error": "In our tests on 21 metals, its reflectance near 633 nm missed the measured one by 4 percentage points in the median, but by 19 to 28 in copper, TiN and AuAl₂, and in an earlier test by 38 in VN."}, "notes": ["The spectrum is that of independent particles, without local fields or spin–orbit coupling. The free electrons' damping isn't calculated, but taken as 0.1 eV. The transitions between bands are smeared by 0.1 eV, and their lifetimes, which would smooth peaks and dips, are left out.", "A reflectance is a flat surface's at normal incidence, and the colour is that of its mirror reflection in daylight. They and ε are means over polarisations. The film is free-standing and has that mean ε, and the sunlight is AM1.5G. The sphere is far smaller than the wavelength, and a value for a range is a mean over photon energy.", "These are the figures of the magnetic order that is given, and can change much with that order. The plasma energy and colour can be far off if the moments are false.", "The lowest plasmon is taken as the first energy at which ε₁ rises through zero with an ε₂ under 2, or under 5 if that zero is sharp. The strongest peak of energy loss can lie far higher. Over 8 eV ε₁ often grazes zero, so the plasmon can be many eV wide, and another zero could have counted. Its energy hasn't been tested against measurement.", "The remaining notes are on the crystal's structure and ground state.", "r²SCAN can give a metal moments that are too large, or that the real one lacks, and can choose the wrong order."], "structure": {"cell": {"a": 8.139, "c": 3.482}, "sites": [["Sc", "3f", 0.3924, 0, 0], ["Sc", "3g", 0.7618, 0, 0.5], ["Ni", "1a", 0, 0, 0], ["In", "2d", "1/3", "2/3", 0.5]], "relaxed_in": "r²SCAN", "starting_structure": "a calculated one from the Alexandria database"}, "values": {"unscreened_plasma_energy_of_free_electrons_eV": 2.95, "least_unscreened_plasma_energy_over_polarisations_eV": 1.56, "polarisation_of_plasmon_and_onset": "along c", "lowest_plasmon_eV": 13.09, "interband_onset_eV": null, "reflectance_percent": {"450 nm": 42, "550 nm": 44, "633 nm": 49, "650 nm": 50}, "permittivity_at_633_nm": {"ε1": -0.68, "ε2": 14}, "interband_ε2": {"0.5 eV": 30, "0.75 eV": 24, "1 eV": 27, "1.25 eV": 23, "1.5 eV": 18, "2 eV": 13, "3 eV": 11, "5 eV": 6.1}, "plasmonic_quality_−ε1/ε2_at_633_nm": 0.05, "colour_CIELAB": {"L*": 73, "a*": 2, "b*": 3, "C*": 3}, "sunlight_absorbed_by_an_opaque_piece_percent": 49, "daylight_through_a_10_nm_film_percent": 34, "width_of_hyperbolic_range_eV": 0.0, "absorption_of_a_small_sphere_in_water_um2_per_um3": {"400 to 700 nm": 19, "700 to 1350 nm": 6.3}, "mean_interband_ε2_from_800_to_2500_nm": 24}, "ground_state": {"method": "r²SCAN", "program": "dft", "energy_above_hull_meV_per_atom": 11, "magnetic_order": "ferromagnetic"}, "notes_on_the_results": {"notes": ["The free electrons' plasma energy is 2.95 eV (1.6 across c and 4.6 along c). The plasmon is given for light polarised along c, where the crystal conducts best. That polarisation's ε₁ first rises through zero at 2.67 eV, but with an ε₂ of 8.3 that is too damped to count as a plasmon. The lowest zero that is sharp, or has little loss, is the plasmon at 13.09 eV.", "Up to 8 eV, the mean ε₂ of the transitions between bands has a local peak of 7.8 at 5.6 eV. For light polarised along c, the ε₂ of the transitions between bands is already over 1 at 0.3 eV, the lowest energy that is looked at, so no onset is given. A clear window, in which it stays under 1 just above the plasmon, is looked for only where the plasmon lies under 5 eV.", "At 633 nm, by axis, ε is 0.69 + 14i across c and −3.4 + 15i along c. Depending on the polarisation, it reflects 47% across c and 54% along c, a contrast of 7 points.", "Between 0.5 and 5 eV, a small sphere of it in water absorbs with its most prominent peak at 4.68 eV, where its cross-section for each volume is 73 μm² per μm³ and ε is −1.3 + 5.3i for the polarisation that absorbs most. The sphere's plasmon needs ε₁ near −3.5 and a small ε₂.", "From 0.33 eV to 2.67 eV, ε₁ is negative for one polarisation and positive for another, and that is the widest of several such stretches. But to count as hyperbolic it has to be larger in size than ε₂ in both, and no such range is 0.05 eV wide. Within that stretch it comes nearest at 0.71 eV, where ε is 20 + 22i across c and −30 + 32i along c."]}, "run_times": {"this_property": ["r²SCAN single point with independent-particle optics (9 atoms, 504 k-points, 153 bands, k·p interpolation between the k-points, spin-polarised): 4.3 min on 4 vCPUs (AMD EPYC)."]}}